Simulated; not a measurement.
{"formula": "CaPdP2O7", "space_group": "Imma", "property": "point defect", "of": {"defect": "Ho on Ca's site"}, "method": {"name": "DD-RSH-CAM supercell at one k-point, with the atoms held where r²SCAN left them after a search in PBEsol, and corrected for its size, with the 4f electrons of Ho held in the core, as many as Ho³⁺ has", "program": "VASP 6.6.1, with our DFT code for the band gap and the permittivities, and pydefect 0.10.1 for the correction", "known_error": "This sort of defect wasn't checked systematically, but donors' levels deeper than 0.1 eV were 0.4 eV from measured ones on average, and anion vacancies' 0.2 eV; any level at which the 4f shell of Ho gains or loses an electron is missing, and so is any charge that needs one."}, "notes": ["Charges from +1 to −1 were calculated, in a supercell of 110 atoms whose images lie 11.5 Å apart. There, at one mean-value k-point, away from Γ, VASP relaxed ten defect structures with PBEsol, and then, with r²SCAN, the best at each charge that the defect held. A relaxation stops, often at its first step in the second functional, once it is predicted to gain under 4 meV more in the first or 8 meV in the second, and that gain is counted. One that runs out of steps may have up to 50 meV left. The size correction (after Kumagai and Oba) uses a static permittivity of 6.6 to 15.7 by axis.", "Only the nearest neighbours are listed, so longer bonds may be left out."], "caution": "Some of these results are doubtful; see the notes after them.", "values": {"host_band_gap_eV": 5.04, "stable_charges": [1, 0], "transition_levels": [{"charges": "+1/0", "above_valence_band_eV": 3.55, "below_conduction_band_eV": 1.49}]}, "structure": {"cell": {"a": 5.873, "b": 12.963, "c": 7.26}, "sites": [["Ca", "4a", 0, 0, 0], ["Pd", "4c", 0.25, 0.25, 0.25], ["P", "8h", 0, 0.1398, 0.5616], ["O", "4e", 0, 0.25, 0.6632], ["O", "8h", 0, 0.0574, 0.7031], ["O", "16j", 0.2192, 0.1374, 0.4434]], "relaxed_in": "r²SCAN", "starting_structure": "a calculated one from the Materials Cloud three-dimensional crystals database, as copied in the data set Massive Atomic Diversity"}, "ground_state": {"method": "r²SCAN", "program": "our DFT code", "energy_above_hull_meV_per_atom": 0, "magnetic_order": "none"}, "notes_on_the_results": {"notes": ["VASP then ran DD-RSH-CAM on two of the defect's structures and on the perfect cell, with the atoms held. Those are the states that were stable in r²SCAN or might become so, and the hybrid hasn't tested any other charge. The valence-band top is the perfect cell's highest level, moved by r²SCAN's step from its k-point to the true top, and the gap of 5.0 eV is DD-RSH-CAM's by our DFT code. DD-RSH-CAM's share of exact exchange falls from 100% at short range to 30% at long range, which is the inverse of the crystal's electronic permittivity, and is half way between at 0.3 Å. Where a band edge is made of d levels whose shell isn't full, DD-RSH-CAM's gap can be far too wide: by 1 to 3 eV in the monoxides from MnO to NiO (Liu et al., 2020, J. Phys.: Condens. Matter 32, 015502). In our tests it is 0.7 eV too wide in TiO₂, whose shell is empty, and in LiCoO₂, whose cobalt has no moment, it is 6.5 eV where HSE06 gives 4.2.", "As the Fermi level rises through the gap, the defect's charge goes from +1 to 0. (+1/0) lies 3.55 eV above the valence-band top and 1.49 eV below the conduction-band bottom. No negative state was found to be stable in the gap.", "Counting from the valence-band top, the study from r²SCAN's energies, in HSE06's gap of 2.4 eV, has (+1/0) at 2.08 eV. That puts (+1/0) 0.29 eV below HSE06's conduction-band bottom.", "At a charge of +1, it has 6 O at 2.22 to 2.37 Å, where Ca had 6 O at 2.28 to 2.46 Å. At a charge of 0, with one unpaired electron and 81% of the atoms' spin on one Pd, it has 6 O at 2.21 to 2.36 Å, where Ca had 6 O at 2.28 to 2.46 Å.", "At a charge of 0, DD-RSH-CAM leaves a force of 2.9 eV/Å, net of any in the perfect cell, on an atom, so that state might gain up to some tenths of an eV by relaxing.", "The 4f electrons of Ho are held in the core, so any band edge, level or trapping that they would bring is left out. This method has missed carriers that trap themselves on low-spin Co in its oxides, so it may miss one on Pd here, and a level near a band edge may in truth be deeper. Not every starting structure settled in the search for a distortion that traps an electron at a charge of +1, so a lower state at a charge of 0 may have been missed. At a charge of −1 the extra electrons spread widely from each of the search's usual starting structures that settled in PBEsol, whose conduction band lies too low. So four distorted starting structures were relaxed again at a k-point where that band lies 0.10 eV higher. None gave a settled structure with those electrons localised in the gap. A DX centre isn't ruled out.", "The remaining notes are on the crystal's structure and ground state.", "In our tests on compounds of Rh, Ir, Pd, Pt or Au with oxygen or a halogen, so narrow a gap in r²SCAN was typically 45 to 65% narrower than HSE06's, which may itself be too wide."]}, "run_times": {"this_property": ["Our DFT code, r²SCAN DFPT permittivity and Born charges with their ground state (22 atoms, 135 k-points, further k-points of its own for the field's response): 2.7 min on 16 vCPUs (AMD EPYC).", "Our DFT code, RPA@r²SCAN dielectric matrix at one q-point with its ground state (22 atoms, 4 k-points, 1,153 empty bands, 150 eV screening cutoff): 24 s on 16 vCPUs (AMD EPYC).", "Our DFT code, DD-RSH-CAM single point (22 atoms, 75 k-points): 3.4 min on 16 vCPUs (Intel Xeon).", "Our DFT code, DD-RSH-CAM's screened stand-in single point with band energies (22 atoms, 75 k-points, bands at 2 k-points): 4.5 min on 16 vCPUs (Intel Xeon).", "Our DFT code, r²SCAN single point (22 atoms, 32 k-points): 9 s on 4 vCPUs (AMD EPYC).", "Our DFT code, HSE06 single point with band energies (22 atoms, 75 k-points, bands at 2 k-points): 2.6 min on 16 vCPUs (AMD EPYC).", "Our DFT code, r²SCAN single point with band energies (22 atoms, 75 k-points, bands at 4 k-points): 14 s on 4 vCPUs (AMD EPYC).", "Our DFT code, r²SCAN DFPT Γ-point phonons, permittivity and Born charges with their ground state (22 atoms, 135 k-points, further k-points of its own for the field's response): 3.1 min on 16 vCPUs (AMD EPYC).", "pydefect, finite-size charge corrections, 13 runs: 2 to 4 s each on 4 vCPUs, summing to 35 s.", "Its runs, timed or not, include those on the perfect crystal, and the semilocal search for the defect's structures."]}}